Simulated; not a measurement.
{"formula": "FeTe2O5Br", "space_group": "P2_1/c", "property": "relaxed structure and ground state", "method": {"name": "LDA", "program": "dft", "in_general": "The crystal is relaxed with density functional theory in a plane-wave PAW code, using LDA, the local density approximation, with spin. DFT starts from a learned potential's guess (PET-MAD or PET-OMat) where that lies near the starting structure, and from the starting structure too where the guess goes far. A few collinear magnetic orders are tried wherever a moment survives, and the relaxation keeps the starting symmetry unless such an order lowers it. All this is at 0 K, for perfectly ordered crystals, without zero-point energy, spin–orbit coupling, a Hubbard U or long-range dispersion forces.", "caveats": ["Its PAW files were made for PBE, and in tests two programs' LDA formation energies typically differed by 0.01 eV per atom, and by 0.02 in oxides."]}, "caution": "Some of these results are doubtful; see the notes after them.", "structure": {"cell": {"a": 13.32, "b": 6.44, "c": 13.848, "beta": 112.65}, "sites": [["Fe", "4e", 0.036, 0.1835, 0.1266], ["Fe", "4e", 0.1256, 0.0014, 0.497], ["Te", "4e", 0.1082, 0.6711, 0.2284], ["Te", "4e", 0.2262, 0.5144, 0.5652], ["Te", "4e", 0.3218, 0.2009, 0.4244], ["Te", "4e", 0.3651, 0.052, 0.7139], ["Br", "4e", 0.3791, 0.6704, 0.8298], ["Br", "4e", 0.4382, 0.74, 0.0936], ["O", "4e", 0.0201, 0.2453, 0.2507], ["O", "4e", 0.0298, 0.5145, 0.1014], ["O", "4e", 0.1061, 0.7031, 0.4666], ["O", "4e", 0.1057, 0.578, 0.657], ["O", "4e", 0.1211, 0.2114, 0.0416], ["O", "4e", 0.2018, 0.0332, 0.4102], ["O", "4e", 0.2756, 0.2112, 0.7771], ["O", "4e", 0.243, 0.0477, 0.9342], ["O", "4e", 0.2309, 0.5827, 0.1329], ["O", "4e", 0.3424, 0.2574, 0.6071]], "relaxed_in": "LDA", "starting_structure": "a measured one from the Crystallography Open Database", "before_relaxation": {"space_group": "P2_1/c", "cell": {"a": 13.396, "b": 6.597, "c": 14.29, "beta": 108.12}, "sites": [["Fe", "4e", 0.0621, 0.2052, 0.1437], ["Fe", "4e", 0.1178, 0.0015, 0.4757], ["Te", "4e", 0.1083, 0.6904, 0.2137], ["Te", "4e", 0.197, 0.5167, 0.5191], ["Te", "4e", 0.2802, 0.2119, 0.3582], ["Te", "4e", 0.3624, 0.0342, 0.6384], ["Br", "4e", 0.3824, 0.6451, 0.7782], ["Br", "4e", 0.4348, 0.7174, 0.0434], ["O", "4e", 0.0119, 0.2437, 0.2538], ["O", "4e", 0.037, 0.5127, 0.1031], ["O", "4e", 0.089, 0.7015, 0.4479], ["O", "4e", 0.0973, 0.5774, 0.6362], ["O", "4e", 0.111, 0.2134, 0.0186], ["O", "4e", 0.1872, 0.0172, 0.3778], ["O", "4e", 0.2097, 0.2294, 0.7245], ["O", "4e", 0.2108, 0.0527, 0.8921], ["O", "4e", 0.2281, 0.5882, 0.0908], ["O", "4e", 0.3348, 0.2381, 0.545]]}}, "values": {"volume_Å3_per_atom": 15.23, "density_g_per_cm3": 5.71, "formation_energy_eV_per_atom": -1.158, "band_gap_eV": 0.47, "least_direct_gap_eV": 0.5, "magnetic_order": "ferrimagnetic", "net_spin_moment_μB_per_formula_unit": 0.0, "largest_atomic_spin_moment_μB": 3.41}, "measured": ["The calculation began from the structure of COD 4101394 (Becker et al., Journal of the American Chemical Society, 2006, doi:10.1021/ja064738d)."], "notes_on_the_results": {"notes": ["Relaxed FeTe₂O₅Br: space group P2_1/c, 72 atoms in the primitive cell, 15.23 Å³ per atom, 5.71 g/cm³", "Neighbours: Fe1 has 5 O at 1.84 to 2.16 Å [distorted FeO₅ square pyramid]. Fe2 has 6 O (5 at 1.86 to 1.99 and 1 at 2.27 Å) [FeO₆ octahedron, uneven bonds, angles 75 to 107°]. Te1 has 3 O (1 at 1.89, 1 at 1.90 and 1 at 1.95 Å) [TeO₃ trigonal pyramid]. Te2 has 5 O at 1.95 to 2.44 Å and 1 Br at 3.13 Å. Te3 has 4 O (3 at 1.87 to 1.97 and 1 at 2.46 Å) and 2 Br at 2.96 and 3.31 Å. Te4 has 3 O (1 at 1.91, 1 at 1.92 and 1 at 2.01 Å) and 3 Br (1 at 2.90, 1 at 2.92 and 1 at 3.22 Å). Br1 has 2 Te at 2.90 and 2.96 Å (163° apart). Br2 has 4 Te at 2.92 to 3.31 Å. O1, O6 and O9 have 1 Fe at 1.85 to 1.94 Å and 1 Te at 1.87 to 1.91 Å (Fe–O–Te 121 to 131°). O2 has 1 Te at 1.95 Å and 3 Fe (1 at 1.99, 1 at 2.16 and 1 at 2.27 Å). O3 and O5 have 2 Fe at 1.84 to 1.96 Å and 1 Te at 1.96 to 2.05 Å. O4 has 2 Te at 1.89 and 2.44 Å and 1 Fe at 1.89 Å. O7 and O8 have 2 Te at 1.95 to 2.01 Å (119 to 127° apart). O10 has 3 Te (1 at 1.92, 1 at 2.19 and 1 at 2.46 Å, the nearest two 128° apart). The shortest Fe–Fe distance is 2.99 Å.", "The strongest bonds, judged by their lengths, began as layers and now form a three-dimensional network. A bond that joins them, Te–Br, has shortened from 4.80 to 3.22 Å.", "DFT ends in this structure from a learned potential's guess, which lay near the starting structure.", "Formation energy: −1.158 eV per atom, from hcp Fe (space group P6_3/mmc; LDA puts this form 160 meV per atom lower than bcc Fe), trigonal Te (space group P3_121), solid Br₂ (space group Cmce) and O₂ molecules.", "Magnetism: ferrimagnetic, with no net moment. Its opposed Fe moments are equal, as in an antiferromagnet, and it counts as ferrimagnetic only because no symmetry relates their sites. Spins are opposed in all of the Fe1–Fe2 pairs at 2.99 Å and in all at 3.23 Å. The moments within atomic spheres, whose radii are about 0.4 of each atom's shortest bond and so grow with it, are Fe1 3.36, Fe2 −3.41, O1 0.15, O2 −0.05, O3 0.08, O4 0.12, O6 −0.17, O9 −0.10 μB.", "No state is clearly lower than this one, of those found from 71 collinear starts. On one structure close to the final one, rougher runs with fewer k-points give the states these energies in meV per Fe, by the share of pairs that are opposed: all of Fe1–Fe2 at 2.99 Å, all at 3.23 Å, none of Fe1–Fe1 at 4.03 Å, all of Fe1–Fe2 at 4.94 Å and all of Fe2–Fe2 at 9.94 Å, −143; this order (all of Fe1–Fe2 at 2.99 Å, all at 3.23 Å, none of Fe1–Fe1 at 4.03 Å, all of Fe1–Fe2 at 4.94 Å and none of Fe2–Fe2 at 9.94 Å), −142; all of Fe1–Fe2 at 2.99 Å, all at 3.23 Å, all of Fe1–Fe1 at 4.03 Å, half of Fe1–Fe2 at 4.94 Å and all of Fe2–Fe2 at 9.94 Å, −142; parallel, 0. With each relaxed and with the full k-points, this state lies 117 meV per Fe below parallel spins. The order that is lowest in the list has no final run to set against this one, so the pattern of the opposed spins is in doubt. The list leaves out further states, from −140 up. In the list, the state at 0 is a metal.", "Band gap (LDA): 0.47 eV, indirect, from a point near k = (0.33, 0.45, −0.1) to the zone-boundary point k = (0.5, 0, 0). Both edges belong to the spin of the positive moments. The least direct gap within one spin is 0.50 eV, at the zone-boundary point k = (0.5, 0, 0). Here k is in the reciprocal axes of the conventional cell."], "on_the_method": {"caveats": ["The order that is lowest in the list has no final run to set against this one, so the pattern of the opposed spins is in doubt."]}}, "run_times": {"this_calculation": ["The learned potential PET-OMat, first guess at the structure, which DFT may not use (72 atoms): 17 s on 4 vCPUs (AMD EPYC).", "LDA single point, 77 runs: from 10 s (72 atoms, 12 k-points, light settings) to 2.5 min (144 atoms, 8 k-points, spin-polarised, light settings) on 16 vCPUs, summing to 68 min.", "LDA relaxation, 14 runs: from 60 s (72 atoms, 40 k-points, spin-polarised, 2 steps) to 23 min (144 atoms, 12 k-points, spin-polarised, 23 steps) on 16 vCPUs, summing to 73 min.", "LDA single point with band energies, 2 runs (72 atoms, 40 k-points, spin-polarised): 68 s (bands at 13 k-points) and 3.5 min (bands at 75 k-points) on 16 vCPUs (AMD EPYC).", "Together these used 39 vCPU-hours."]}}